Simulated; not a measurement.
{"formula": "AgBiNiF6", "space_group": "P-31c", "property": "orbital make-up of the electronic states", "method": {"name": "r²SCAN+U (U = 2.4 eV on Ni), with Löwdin's projections of the states", "program": "our DFT code", "known_error": "In our tests on eleven compounds of Cr to Ni, VASP's U, which acts on other orbitals than our DFT code's, gave the d states 1 to 9 points more of the valence edge, in one made the lowest empty state another band's, and moved the d states' centre up by up to 0.4 eV and the anion's p down by up to 0.6 in the five where those were compared, while another choice of orbitals often changes a share by 10 to 60% of itself."}, "notes": ["Our DFT code projects the states on free atoms' orbitals, made orthogonal by Löwdin's method, and our own script averages over energy, so counts and shares are approximate.", "A shell's centre is the mean energy of the middle 80% of its filled states, over all its element's atoms, and its marks are the means around their 10% and 90% points. Its count includes its share of the bonds, so a formally empty shell has one too.", "What a shell has below the lowest energy that is counted, as in the 2s bands of N, O and F, is left out, so its count can be short.", "Energies are from the valence-band top, and states are counted down to −12 eV, or −17 for Bi 6s. A shell may have gaps between its marks, so its centre is a mean and needn't be a level. Weight in a distant band can pull a mark far out, and the centre too.", "The U lowers the filled states of the shell that it acts on and raises the empty ones, so these figures depend on its size.", "The shares of the highest filled and the lowest empty state are means over any states that are degenerate with them. Those within 0.3 eV can differ, since a flatter band nearby can outweigh that state.", "The rest of the states lies in shells that aren't named, such as most elements' outer s, or in no orbital, as between the atoms. Most metals' empty p shells aren't projected on, so their neighbours' counts and shares take in part of that weight.", "These states are calculated without spin–orbit coupling, which would split Bi 6p.", "The remaining notes are on the crystal's structure and ground state.", "In our tests on five chlorides and bromides, the gap in r²SCAN with a U was up to 1.5 eV too narrow. We have tested no fluoride, whose gap may be several eV too narrow.", "With spin–orbit coupling a gap in r²SCAN+U is usually too narrow, so it needn't be nearer the real one than the gap without.", "r²SCAN+U can choose the wrong magnetic order, or give one to a crystal that really has none."], "caution": "The crystal's structure or ground state is in some doubt; see the notes after the results.", "values": {"filled_shells": {"Ag 4d": {"electrons_per_atom": 10.0, "centre_eV": -0.61, "lower_mark_eV": -2.0, "upper_mark_eV": 0.0}, "Bi 6s": {"electrons_per_atom": 1.9, "centre_eV": -8.49, "lower_mark_eV": -10.2, "upper_mark_eV": -1.5}, "Bi 6p": {"electrons_per_atom": 0.9, "centre_eV": -5.21, "lower_mark_eV": -5.9, "upper_mark_eV": -3.1}, "Ni 3d": {"electrons_per_atom": 8.1, "centre_eV": -2.82, "lower_mark_eV": -5.9, "upper_mark_eV": -1.5}, "F 2p": {"electrons_per_atom": 5.7, "centre_eV": -4.09, "lower_mark_eV": -5.7, "upper_mark_eV": -2.2}}, "shares_within_0.3_eV_of_the_valence_band_top_percent": {"Ag 4d": 81, "F 2p": 15, "Ni 3d": 2, "Bi 6s": 1, "Bi 6p": 1, "the rest": 1}, "shares_within_0.3_eV_of_the_conduction_band_bottom_percent": {"Bi 6p": 49, "Ni 3d": 23, "F 2p": 9, "the rest": 19}, "shares_of_the_highest_filled_state_percent": {"Ag 4d": 79, "F 2p": 19, "Ni 3d": 2, "the rest": 1}, "shares_of_the_lowest_empty_state_percent": {"Bi 6p": 62, "F 2p": 13, "the rest": 25}}, "structure": {"cell": {"a": 5.795, "c": 9.372}, "sites": [["Ag", "2b", 0, 0, 0], ["Bi", "2c", "1/3", "2/3", 0.25], ["Ni", "2d", "2/3", "1/3", 0.25], ["F", "12i", 0.0341, 0.381, 0.634]], "relaxed_in": "r²SCAN+U (U = 2.4 eV on Ni)", "starting_structure": "a calculated one from the Alexandria database"}, "ground_state": {"method": "r²SCAN+U", "program": "our DFT code", "energy_above_hull_meV_per_atom": 99, "magnetic_order": "antiferromagnetic", "kind_of_order_is_decided_in_this_method": false}, "notes_on_the_results": {"notes": ["The remaining notes are on the crystal's structure and ground state.", "The magnetic order is undecided, since the lowest states are too close to rank with confidence.", "The gap depends on the order: in r²SCAN+U and on the same k-points, another state, with a net moment of 2.0 μB per formula unit, has a gap that is 0.06 eV narrower."]}, "run_times": {"this_property": ["Our DFT code, r²SCAN+U single point with density of states (18 atoms, 75 k-points, 726-point k-mesh for the density of states, spin-polarised): 75 s on 16 vCPUs (AMD EPYC)."]}}